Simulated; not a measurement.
{"film": "amorphous In–Ga oxide (In:Ga = 1:5)", "defect": "an oxygen vacancy", "method": "Plane-wave PAW DFT in VASP 6.6.1, with the potentials In_d, Ga_d_GW, Zn, O and H, at 450 eV, in a periodic amorphous cell of about 72 metal atoms, made self-consistent at the one k-point (¼, ¼, ¼). Each run begins with a rough one in PBEsol, which in a charged cell gives a BRMIX warning, as it starts from neutral atoms. Every run is a single point at a structure that r²SCAN relaxed in our DFT code, in a cell that a learned potential had quenched. A defect's structure is a minimum from a search about one site. It needn't be the lowest there, nor its charge the stable one. The cell has one defect for about 100 O, and a uniform background cancels any charge. Its O are matched to the perfect film's by the least movement, which also names any vacant site, and a distance from the defect is from the nearest of that site and its H. r²SCAN and LAK are meta-GGAs, and HSE06 is a screened hybrid. A quadrupole coupling, as NMR sees it, is C_Q = eQV_zz/h, where V_zz is the largest principal value in size of the electric field gradient at the nucleus, with the atoms at rest and no spin. η is that tensor's asymmetry, from 0 to 1, and near 1 the sign of C_Q means little. Q is 2.85783 for ²H, −25.58 for ¹⁷O, 772 for ¹¹⁵In, 107 for ⁷¹Ga and 122 for ⁶⁷Zn, in mb (Pyykkö, Mol. Phys. 116, 1328, 2018), the last good to 8%. The cores are frozen, so their polarisation is left out. The atoms described are any H, any hydroxyl's O, the nearest metal to any H on metal and, where electrons are trapped, the nearby metal or pair of metals whose spheres gain most s electrons in r²SCAN. Beside an H, those must also match the metals that hold the electrons in our DFT code. If that leaves no O or no metal, the most changed one is added, which is that within 4 Å whose 1s level the defect moves most, up or down. In, Ga and Zn count as bonded to O within 2.65, 2.35 and 2.5 Å, and to H within 2.45, 2.2 and 2.25, and H to O within 1.3.", "film's_making": "The film is modelled by 8 cubic, periodic and stoichiometric cells of 180 atoms, with no surface and no hydrogen of their own. A learned potential cooled each from a melt, at 10 K/ps from 1,900 to 700 K, at no pressure. r²SCAN relaxed the cells to zero pressure, though a cube keeps a shear stress of about 1 GPa, and aged them: it put a vacancy (neutral, and +2) or a proton at each O, or a hydride beside each metal atom, relaxed, undid that and relaxed again, and kept any form that was over 0.04 eV lower with no O–O or metal–metal bond. A wider search can still find lower ones. A sputtered or ALD film isn't made so, and its structure may differ.", "known_errors": "Against PySCF's r²SCAN with all electrons in 11 small molecules, the gradients at In, Ga and Zn were on average 10 to 12% too small with the usual potentials, and 2 to 4% with semicore ones, which free the next s and p shells. With either they were about 4% too small at O, and 3% too large at H. In four cells of amorphous InGaZnO₄, semicore potentials raised In's by 10%, Ga's by 9% and Zn's by 4%. No value here is corrected for that. In five defects' cells with the usual potentials, a cutoff of 600 eV or four k-points moved an element's in r²SCAN by under 1% on average. No larger cell was tried, and no second code has repeated a film.", "lab_check": "Against seven measured couplings of Zn, Ga and O in crystalline oxides and hydroxides, r²SCAN's median miss was 20%, which misses our bar of 15%, LAK's 20% and HSE06's 18%. r²SCAN's were 20 to 26% too small at three Ga, 43% at the one Zn, and up to 17% too large at three O. With semicore potentials, which we tried afterwards, its median miss was 18%. We found none at In or H, or in a film.", "series": "Quadrupole couplings: oxygen vacancies in amorphous In–Ga oxide (In:Ga = 1:5)", "cell": {"name": "cell 4, site 73", "atoms_with_no_defect": "In12 Ga60 O108", "side_Å": 13.06, "film's_density_g/cm³": 5.5}, "charge": "0", "metals_about_the_vacant_site_in_the_perfect_film": "Ga3", "atoms_within_4_Å_of_the_defect_or_described_below,_by_their_numbers_in_this_cell,_xyz_in_Å": "the vacant site: 0.00 0.00 0.00; Ga 30: 0.64 1.39 0.09; Ga 61: -0.09 -0.65 1.58; Ga 69: -0.06 -1.08 -1.60; O 148: -0.03 -1.98 0.07; O 146: -0.39 0.43 -2.60; O 75: 1.65 1.66 -1.47; O 91: -0.86 2.66 0.05; O 177: -0.43 0.86 2.94; O 107: 2.11 2.02 1.28; O 79: 1.65 -1.61 -2.20; O 97: 1.30 -1.44 2.57; O 176: -1.46 -1.80 2.36; O 117: -1.19 -2.45 -2.32; Ga 17: 1.22 -3.39 0.28; Ga 65: -2.54 2.52 -0.72; O 84: -3.61 1.19 -0.07; Ga 68: 0.99 1.54 -3.36; O 113: -2.94 -0.24 -2.47", "nuclei": [{"nucleus": "¹⁷O of atom 148", "is": "the most changed O within 4 Å", "neighbours_(and_how_many_O_each_metal_has)": "Ga at 1.89 Å (4 O), Ga at 1.90 Å (4 O), Ga at 2.02 Å (4 O)", "from_the_defect_Å": 1.98, "in_the_perfect_film": "Ga at 1.85 Å (4 O), Ga at 1.99 Å (5 O), In at 2.25 Å (6 O)", "moved_from_there_Å": 0.7, "in_the_perfect_film_in_r²SCAN": {"C_Q_MHz": 3.62, "η": 0.52}, "C_Q_MHz": {"r²SCAN": 4.63, "LAK": 4.26, "HSE06": 4.82}, "η": {"r²SCAN": 0.63, "LAK": 0.69, "HSE06": 0.61}}, {"nucleus": "⁷¹Ga of atom 30", "is": "a metal with a share of the trapped electrons", "neighbours": "O at 1.88, 1.97 and 1.99 Å; nearest metal Ga at 2.63 Å", "from_the_defect_Å": 1.53, "in_the_perfect_film": "O at 1.82, 1.85, 1.88 and 1.89 Å; nearest metal Ga at 3.14 Å", "moved_from_there_Å": 0.36, "s_electrons_gained_in_r²SCAN": 0.13, "in_the_perfect_film_in_r²SCAN": {"C_Q_MHz": -11.7, "η": 0.14}, "C_Q_MHz": {"r²SCAN": -25.0, "LAK": -26.1, "HSE06": -26.3}, "η": {"r²SCAN": 0.39, "LAK": 0.38, "HSE06": 0.37}}, {"nucleus": "⁷¹Ga of atom 61", "is": "a metal with a share of the trapped electrons", "neighbours": "O at 1.88, 1.96, 2.02 and 2.06 Å; nearest metal Ga at 2.63 Å", "from_the_defect_Å": 1.71, "in_the_perfect_film": "O at 1.86, 1.88, 1.89, 1.99 and 2.03 Å; nearest metal Ga at 3.20 Å", "moved_from_there_Å": 0.38, "s_electrons_gained_in_r²SCAN": 0.07, "in_the_perfect_film_in_r²SCAN": {"C_Q_MHz": -12.7, "η": 0.38}, "C_Q_MHz": {"r²SCAN": -14.9, "LAK": -16.1, "HSE06": -15.6}, "η": {"r²SCAN": 0.56, "LAK": 0.51, "HSE06": 0.54}}], "other_atoms_within_4_Å": {"columns": "the atom (and its neighbours), its distance from the defect in Å, C_Q in MHz in the perfect film in r²SCAN, the same here in r²SCAN, LAK and HSE06, and η here in r²SCAN", "rows": ["Ga 69 (4 O) 1.93 -12.2 -23.6 -24.0 -24.8 0.45", "O 146 (InGa2) 2.66 4.29 -5.95 -5.71 -6.11 0.53", "O 75 (Ga3) 2.77 4.82 4.47 4.11 4.71 0.92", "O 91 (Ga3) 2.80 5.56 5.65 5.28 5.87 0.40", "O 177 (Ga3) 3.09 5.74 6.32 6.02 6.49 0.09", "O 107 (Ga3) 3.19 5.93 6.04 5.70 6.21 0.08", "O 79 (InGa2) 3.19 5.08 5.27 4.98 5.47 0.63", "O 97 (InGa2) 3.22 5.14 5.27 4.93 5.49 0.16", "O 176 (InGa2) 3.31 4.81 5.88 5.45 6.14 0.05", "O 117 (Ga3) 3.58 6.67 6.19 5.83 6.37 0.54", "Ga 17 (4 O) 3.61 -18.4 -17.3 -17.2 -18.0 0.14", "Ga 65 (4 O) 3.65 16.7 18.3 18.4 19.1 0.52", "O 84 (Ga3) 3.80 5.26 5.23 4.80 5.46 0.45", "Ga 68 (5 O) 3.82 -23.9 -19.0 -19.1 -19.7 0.27", "O 113 (InGa2) 3.84 4.45 4.92 4.55 5.13 0.48"]}, "run_times": ["r²SCAN ground state, with core levels and field gradients, in VASP, 2 runs (179 to 180 atoms): 628 to 686 s each on 16 vCPUs (AMD EPYC, Intel Xeon).", "LAK ground state, with core levels and field gradients, in VASP (179 atoms): 842 s on 16 vCPUs (AMD EPYC).", "HSE06 ground state, with core levels and field gradients, in VASP (179 atoms): 3,359 s on 16 vCPUs (AMD EPYC)."]}